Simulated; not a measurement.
{"property": "adsorption energy", "adsorbate": "Ti(C5Me5)(OMe)3", "adsorbate_name": "trimethoxo(pentamethylcyclopentadienyl)titanium", "adsorbate_formula": "C13H24O3Ti", "surface": "bare C54-TiSi₂(001)", "series": ["Adsorption of compounds of Ti on bare C54-TiSi₂(001), changing the ligands"], "definition": "The energy of the slab with one adsorbate, less those of the relaxed clean slab and the free adsorbate, so that a negative one means binding. It has no zero-point, thermal or spin–orbit term.", "method": "Plane-wave PAW DFT, with a dipole correction and Gaussian smearing of 0.2 eV, extrapolated to none. r²SCAN+rVV10 relaxed the slabs at a cutoff of 570 eV with a shifted 2×2 mesh, and their energies are single points with a Γ-centred 3×3 mesh. rev-vdW-DF2, vdW-DF2 and optB88-vdW each relaxed the lowest structure and its references again, with no search of its own (so a looser form may be lower in it) and with the slab scaled to its own lattice, at 510 eV (570 for vdW-DF2 and optB88-vdW). The free adsorbate is in a box, at Γ with 0.01 eV of smearing, relaxed from a conformer that the learned potential OrbMol chose. The DFT code's cutoffs are the middle of a smooth edge, and its single points have its search for lower electronic states. The slab's runs have no spin, and that with the adsorbate was tested for a magnetic state.", "slab": "The slab was cut from the bulk crystal, with 4 atomic layers. The lowest 2 are held at the bulk's places. Its cell has 32 Ti and 64 Si, and one adsorbate on one side, which is 0.64 per nm².", "search": "The learned potential PET-MAD with D3 and another learned potential proposed poses from 240 starts and 48 further moves. DFT took a few steps in 14 trials, and went on to relax 3. The search was for the whole molecule, and didn't look for its reactions, whose products may lie much lower. A further search with PET-MAD, from 80 more starts, let the molecule's ligands slip on its metal, and DFT's trials include its best whole poses. Starts were put in contact, so a barrier may lie between the gas and a structure here.", "known_errors": "This sort of face wasn't checked against measurements. On others r²SCAN+rVV10 mostly bound small adsorbates too strongly, with mean errors of 23% for atoms, radicals and CO on bare metals, 31% for other molecules there and 41% on bare conducting compounds. Against the RPA on its own structures, on Cu, Ru, Mo and TiN, r²SCAN+rVV10 bound molecules more strongly by 0.42 eV on average (44%, in 38 cases), and atoms and radicals by 0.45 eV (12%, in 17). rev-vdW-DF2 did so by 21% and 13%. In 70 random cases, two searches that were at least as thorough as this one differed by over 0.05 eV in five (by up to 1.2 eV, or about 50%), and in a sixth only one of them found a minimum with the molecule whole. So a lower structure is missed in a few per cent or more. In 25 cases, 1.3 to 2 times the area moved the energy by 0.02 eV on average (1%), and 0.19 at most. On ten metallic faces two more held layers moved CO's and O's energies by 0.06 eV on average (2%), and by 0.13 at most.", "notes": ["This four-layer slab takes a slight (2×1) distortion, which is calculated and not a measured one.", "The energies here count from a higher, metastable form."], "doubts": ["Some of these results are doubtful; see the notes after them."], "adsorption_energy_eV": {"r²SCAN+rVV10": -3.34, "rev-vdW-DF2": -3.16, "vdW-DF2": null, "optB88-vdW": null}, "why_null": {"vdW-DF2": "The slab doesn't keep its form in that functional, where atoms of the clean one moved by up to 1.0 Å.", "optB88-vdW": "The slab doesn't keep its form in that functional, where atoms of the clean one moved by up to 1.2 Å."}, "agreement": "The 2 functionals agree on the sign. They span 0.18 eV, or 5% of r²SCAN+rVV10's value.", "in_r²SCAN+rVV10": {"geometry": {"about": "A bond here is a distance within 0.4 Å of the sum of two covalent radii, or 0.3 Å with H.", "binding": "2 of its O are each bonded to 1 Ti of the surface; its Ti is bonded to 2 Si of the surface; 1 of its C is bonded to 1 Ti of the surface.", "bonds_to_the_surface": {"adsorbate O (which had bonds to 1 C and 1 Ti) to surface Ti": {"ang": [1.95, 1.95], "bond_index_ICOBI": [0.59, 0.58]}, "adsorbate Ti (which had bonds to 5 C and 3 O) to surface Si": {"ang": [2.7, 2.89], "bond_index_ICOBI": [0.48, 0.35]}, "adsorbate C (which had bonds to 1 C and 3 H) to surface Ti": {"ang": [2.68], "bond_index_ICOBI": [0.09]}}, "height_of_its_lowest_O_over_the_outermost_Si_and_Ti_ang": 2.06, "its_most_changed_bonds_free_and_adsorbed_ang": {"Ti–O": [[1.807, 2.134], [1.83, 2.139], [1.854, 1.894]], "Ti–C": [[2.363, 2.495], [2.375, 2.501], [2.394, 2.51], [2.39, 2.495]], "C–O": [[1.39, 1.419], [1.41, 1.383], [1.397, 1.422]]}, "largest_move_in_the_slab_but_for_H_ang": {"Si": 0.29}, "shortest_distance_to_its_periodic_images_ang": 4.85}, "parts_of_the_energy_eV": {"straining_the_slab": 0.43, "straining_the_adsorbate": 3.19, "between_its_periodic_images_without_the_slab": -0.01, "joining_the_two_in_those_shapes": -6.95}, "rVV10's_term_within_the_whole_eV": -1.1, "bader_charges_e": {"net_on_the_adsorbate's_atoms": -0.57, "at_its_closest_bonds_before_and_after": {"adsorbate O (which had bonds to 1 C and 1 Ti)": [-1.17, -1.23], "adsorbate Ti (which had bonds to 5 C and 3 O)": [2.12, 1.89], "surface Si": [-0.58, -0.71], "adsorbate C (which had bonds to 1 C and 3 H)": [0.05, -0.04]}}, "dipole_of_the_free_adsorbate_debye": 1.34, "work_function_clean_and_covered_eV": [3.84, 3.22], "d_band_centre_of_the_clean_site_from_the_fermi_level_eV": {"Ti": 0.97}, "other_relaxed_structures": [{"binding": "2 of its O are each bonded to 1 Ti of the surface; its Ti is bonded to 2 Si of the surface; 1 of its C is bonded to 1 Ti of the surface.", "closest_bonds": ["adsorbate O (which had bonds to 1 C and 1 Ti) to surface Ti, 1.95 Å", "adsorbate O (which had bonds to 1 C and 1 Ti) to surface Ti, 1.95 Å"], "energy_from_the_same_zero_eV": -3.29}], "structure": {"about": "In Å, from the slab's nearest atom, with z along the outward normal.", "cell_ang": [[12.547, 0.0, 0.0], [-1.763, 12.492, 0.0], [0.0, 0.0, 30.0]], "adsorbate": ["Ti 0.57 2.27 2.32", "C 0.13 0.78 5.52", "C 1.12 1.40 4.59", "C 1.42 2.78 4.61", "C 0.78 3.72 5.57", "C 2.50 3.01 3.73", "C 3.28 4.27 3.55", "C 2.87 1.76 3.16", "C 4.18 1.51 2.50", "C 2.02 0.76 3.70", "C 2.19 -0.71 3.50", "H 0.40 1.00 6.55", "H 0.08 -0.30 5.42", "H -0.88 1.19 5.36", "H -0.31 3.73 5.47", "H 1.14 4.75 5.46", "H 1.00 3.41 6.60", "H 3.12 4.73 2.57", "H 4.35 4.08 3.65", "H 3.01 5.01 4.31", "H 4.51 2.39 1.92", "H 4.97 1.35 3.24", "H 4.16 0.59 1.89", "H 1.75 -1.27 4.33", "H 3.26 -0.97 3.47", "H 1.74 -1.07 2.57", "C 0.24 5.34 2.86", "O 0.72 4.37 1.93", "H 1.09 5.83 3.35", "H -0.38 4.85 3.60", "H -0.34 6.10 2.34", "C -1.07 -0.36 2.78", "O -0.18 0.31 1.91", "H -0.51 -1.04 3.43", "H -1.79 -0.96 2.20", "H -1.62 0.36 3.39", "C -2.40 3.07 2.88", "O -1.10 2.65 3.12", "H -2.44 4.13 2.60", "H -3.02 2.93 3.78", "H -2.88 2.47 2.07"], "nearest_atoms_of_the_slab": ["Ti 0.00 0.00 0.00", "Ti 0.89 4.60 0.01", "Ti 4.60 1.51 -0.15", "Ti -3.64 3.10 -0.17", "Si 1.86 2.03 -0.04", "Si 0.10 7.14 -0.20", "Si 3.71 3.96 -0.23", "Si 2.81 -0.62 -0.22", "Si -1.74 -2.33 -0.22", "Si -0.91 2.54 -0.15", "Si -2.80 0.67 -0.23", "Si 5.43 -1.21 -0.09", "Si -1.91 5.23 -0.23", "Si 6.26 3.84 -0.17", "Si 0.83 -2.52 -0.17", "Si 2.65 6.89 -0.18", "Ti -4.41 -1.65 -0.19", "Si 7.23 0.77 -0.17", "Ti -2.60 7.75 -0.17", "Si -4.48 5.80 -0.09", "Ti 5.35 6.26 -0.17", "Ti 3.54 -3.14 -0.16"]}}, "as_the_other_functionals_relaxed_it": {"rev-vdW-DF2": {"lattice_longer_by_percent": 0.6, "bond_from_its_O_to_Ti_ang": 1.95}}, "orbital_levels_from_the_vacuum_eV": {"about": "An empty level within 1.2 eV of the vacuum is left out.", "r²SCAN+rVV10": {"free_adsorbate": {"highest_filled": -5.27, "lowest_empty": -1.45}}}, "notes_on_the_results": {"doubts": ["It counts as whole, but has 1 Ti–O bond stretched by over 18%, and so has gone part of the way to a reaction."]}, "runs_below": "They are those on the slab with its adsorbate, and any that ran out of memory. The references' had like inputs, and are left out with their warnings. The first steps were stopped after six on purpose, which the DFT code can call a failure.", "run_times": ["relaxations with a learned potential, and not DFT (137 atoms): 27 s on one shared H100.", "search for poses with the learned potential PET-MAD-S 1.6.0 and D3, 2 runs (137 atoms): 1,971 to 2,031 s each on 16 vCPUs (AMD EPYC, Intel Xeon).", "r²SCAN+rVV10 first steps from several poses in the DFT code, 4 runs (137 atoms): 911 to 1,477 s each on 8 vCPUs (AMD EPYC).", "r²SCAN+rVV10 relaxation, 4 runs (137 atoms): 658 to 1,481 s each on 8 vCPUs (AMD EPYC, Intel Xeon).", "r²SCAN+rVV10 single point (137 atoms): 1,633 s on 32 vCPUs (AMD EPYC).", "r²SCAN+rVV10 single point (137 atoms): 367 s on 16 vCPUs (AMD EPYC).", "rev-vdW-DF2 relaxation (137 atoms): 790 s on 8 vCPUs (AMD EPYC).", "rev-vdW-DF2 single point (137 atoms): 85 s on 16 vCPUs (AMD EPYC).", "vdW-DF2 relaxation (137 atoms): 955 s on 8 vCPUs (AMD EPYC).", "vdW-DF2 single point (137 atoms): 90 s on 16 vCPUs (AMD EPYC).", "optB88-vdW relaxation (137 atoms): 2,183 s on 8 vCPUs (AMD EPYC).", "optB88-vdW single point (137 atoms): 114 s on 16 vCPUs (AMD EPYC)."]}